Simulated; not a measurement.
{"formula": "C13H8N4O", "space_group": "P-1", "property": "effective masses", "method": {"name": "r²SCAN+rVV10 without spin–orbit coupling or phonons, as the bare bands' conductivity masses, averaged over each edge's carriers at 300 K", "program": "The DFT code and BoltzTraP2 26.3.1"}, "notes": ["A carrier's mass is the harmonic mean over directions.", "The distance to the next band is the least at one k-point, among the states within 0.1 eV of the edge.", "Values are capped at 50 mₑ. A heavier mass is only rough, and the interpolation's noise can make it far too light.", "Coordinates of k are in the reciprocal axes of the conventional cell.", "The remaining notes are on the crystal's structure and ground state.", "In a crystal of molecules, the gap in r²SCAN+rVV10 was typically 35 to 45% narrower than by G₀W₀ in our tests."], "caution": "Some of these results are doubtful; see the notes after them.", "structure": {"cell": {"a": 5.536, "b": 7.994, "c": 12.122, "alpha": 104.04, "beta": 90, "gamma": 96.26}, "sites": [["C", "2i", 0.0202, 0.3338, 0.0954], ["C", "2i", 0.0806, 0.8693, 0.2174], ["C", "2i", 0.1551, 0.193, 0.2435], ["C", "2i", 0.1862, 0.0058, 0.1654], ["C", "2i", 0.1961, 0.3283, 0.1765], ["C", "2i", 0.279, 0.1697, 0.4408], ["C", "2i", 0.2851, 0.6264, 0.5687], ["C", "2i", 0.3236, 0.2366, 0.3456], ["C", "2i", 0.3301, 0.6981, 0.4764], ["C", "2i", 0.4097, 0.439, 0.1887], ["C", "2i", 0.439, 0.9858, 0.1381], ["C", "2i", 0.4493, 0.2031, 0.5297], ["C", "2i", 0.4606, 0.657, 0.6549], ["H", "2i", 0.0341, 0.819, 0.7308], ["H", "2i", 0.0832, 0.9903, 0.0859], ["H", "2i", 0.1085, 0.0903, 0.4442], ["H", "2i", 0.1204, 0.543, 0.5749], ["H", "2i", 0.1953, 0.6748, 0.4078], ["H", "2i", 0.3507, 0.5887, 0.0772], ["H", "2i", 0.3671, 0.3691, 0.8498], ["H", "2i", 0.4103, 0.1519, 0.6035], ["O", "2i", 0.4099, 0.5712, 0.7395], ["N", "2i", 0.0129, 0.232, 0.7384], ["N", "2i", 0.128, 0.6685, 0.9732], ["N", "2i", 0.3592, 0.025, 0.8822], ["N", "2i", 0.4647, 0.5654, 0.1363]], "relaxed_in": "r²SCAN+rVV10", "starting_structure": "a measured one from the Crystallography Open Database"}, "values": {"electron_mass_mₑ": 2.5, "electron_masses_by_direction_mₑ": {"at 10° from [111]": 1.4, "at 28° from a": 2.5, "at 14° from b": 15}, "electron_density_of_states_mass_mₑ": 3.5, "effective_density_of_conduction_states_at_300_K_per_cm3": 1.7e+20, "conduction_bottom_at": "Γ", "distance_to_the_next_conduction_band_eV": 0.1, "hole_mass_mₑ": 7.1, "hole_masses_by_direction_mₑ": {"at 21° from [110]": 3.1, "along [1−10]": 11, "normal to the ab plane": "over 50"}, "hole_density_of_states_mass_mₑ": 7.8, "effective_density_of_valence_states_at_300_K_per_cm3": 5.5e+20, "valence_top_at": "zone-boundary point k = (0, 0.5, −0.5)", "distance_to_the_next_valence_band_eV": 0.03}, "ground_state": {"method": "r²SCAN+rVV10", "program": "dft", "energy_above_hull_meV_per_atom": 310, "magnetic_order": "none"}, "notes_on_the_results": {"notes": ["Holes, whose edge lies at the zone-boundary point k = (0, 0.5, −0.5): 3.09 mₑ at 21° from [110], 10.6 along [1−10] and 220 normal to the ab plane, with a harmonic mean of 7.10. Their density-of-states mass, with all bands and valleys, is 7.81 mₑ. At the edge's own wavevector, the next band lies 0.12 eV lower. Among the states within 0.1 eV of the edge, that vertical distance falls to about 0.03 eV.", "The remaining notes are on the crystal's structure and ground state.", "Its volume ends 7% smaller than in the measured structure from which it began. The calculation leaves out thermal and zero-point expansion."], "on_the_method": {"known_error": "We have no test on crystals of molecules or on bands as narrow as its holes', whose masses depend strongly on the functional, and whose real carriers often hop as small polarons."}}, "run_times": {"this_property": ["r²SCAN+rVV10 single point with band energies, 6 runs (52 atoms, 24 k-points): from 13 s (bands at 2 k-points) to 74 s (bands at 320 k-points) on 16 vCPUs (Intel Xeon), summing to 4.6 min.", "BoltzTraP2, band interpolation and Boltzmann transport (52 atoms, 6 bands, 582 irreducible k-points): 7 s on 4 vCPUs (AMD EPYC).", "Together these used 74 vCPU-minutes."]}}